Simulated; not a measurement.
{"formula": "CsLiSO4", "space_group": "P2_1/c", "property": "effective masses", "method": {"name": "r²SCAN without spin–orbit coupling or phonons, as the bare bands' conductivity masses, averaged over each edge's carriers at 300 K", "program": "The DFT code and BoltzTraP2 26.3.1", "known_error": "We have no test on bands as narrow as its holes', whose masses depend strongly on the functional, and whose real carriers often hop as small polarons, while in our tests the electrons' masses of 12 semiconductors were 8% off HSE06's."}, "notes": ["A carrier's mass is the harmonic mean over directions.", "The distance to the next band is the least at one k-point, among the states within 0.1 eV of the edge.", "Coordinates of k are in the reciprocal axes of the conventional cell.", "The remaining notes are on the crystal's structure and ground state.", "The gap in r²SCAN is typically 20 to 30% too narrow, by our tests."], "structure": {"cell": {"a": 5.44, "b": 8.904, "c": 10.833, "beta": 119.86}, "sites": [["Cs", "4e", 0.0358, -0.0012, 0.2801], ["Li", "4e", 0.3381, 0.6781, 0.5846], ["S", "4e", 0.3271, 0.2013, 0.0815], ["O", "4e", 0.0362, 0.2532, 0.9788], ["O", "4e", 0.3359, 0.0358, 0.0862], ["O", "4e", 0.4087, 0.2392, 0.7243], ["O", "4e", 0.4742, 0.7415, 0.964]], "relaxed_in": "r²SCAN", "starting_structure": "a calculated one from the Materials Project"}, "values": {"electron_mass_mₑ": 0.54, "electron_masses_by_direction_mₑ": {"at 9° from a": 0.52, "at 9° from the normal to the ab plane": 0.53, "along b": 0.58}, "electron_density_of_states_mass_mₑ": 0.54, "effective_density_of_conduction_states_at_300_K_per_cm3": 9.8e+18, "conduction_bottom_at": "Γ", "distance_to_the_next_conduction_band_eV": 0.92, "hole_mass_mₑ": 15, "hole_masses_by_direction_mₑ": {"along b": 7.7, "at 2° from c": 25, "at 2° from the normal to the bc plane": 32}, "hole_density_of_states_mass_mₑ": 14, "effective_density_of_valence_states_at_300_K_per_cm3": 1.3e+21, "valence_top_at": "zone-boundary point k = (0.5, 0, 0)", "distance_to_the_next_valence_band_eV": 0.0}, "ground_state": {"method": "r²SCAN", "program": "dft", "energy_above_hull_meV_per_atom": 0, "magnetic_order": "none"}, "run_times": {"this_property": ["r²SCAN single point with band energies, 5 runs (28 atoms, 24 k-points): from 15 s (bands at 46 k-points) to 36 s (bands at 185 k-points) on 16 vCPUs (AMD EPYC), summing to 2.3 min.", "BoltzTraP2, band interpolation and Boltzmann transport (28 atoms, 13 bands, 416 irreducible k-points): 6 s on 4 vCPUs (Intel Xeon).", "Together these used 37 vCPU-minutes."]}}